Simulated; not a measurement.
{"formula": "NiRh4IrGa2", "space_group": "P4/mmm", "property": "altermagnetism and spin splitting", "method": {"name": "r²SCAN", "program": "dft", "known_error": "Its classing of a given order agreed with a second analysis for all 137 antiferromagnets in our tests, so it is as sure as the calculated order and structure."}, "notes": ["The values leave out spin–orbit coupling.", "The remaining notes are on the crystal's structure and ground state.", "r²SCAN can give a metal moments that are too large, or that the real one lacks, and can choose the wrong order."], "caution": "The crystal's structure or ground state is in some doubt; see the notes after the results.", "structure": {"cell": {"a": 3.89, "c": 7.104}, "sites": [["Ni", "1a", 0, 0, 0], ["Rh", "4i", 0, 0.5, 0.2417], ["Ir", "1d", 0.5, 0.5, 0.5], ["Ga", "1b", 0, 0, 0.5], ["Ga", "1c", 0.5, 0.5, 0]], "relaxed_in": "r²SCAN", "starting_structure": "a calculated one from the Open Quantum Materials Database"}, "values": {"is_altermagnet": false, "largest_spin_moment_within_a_sphere_μB": 0.81}, "ground_state": {"method": "r²SCAN", "program": "dft", "energy_above_hull_meV_per_atom": 103, "magnetic_order": "antiferromagnetic", "kind_of_order_is_decided_in_this_method": false}, "notes_on_the_results": {"notes": ["In the calculated order, spins are parallel out to 5.50 Å, and opposed in all of the Ni–Ni pairs at 7.10 Å and in none at 7.78 Å. The real crystal's pattern can be another.", "It isn't an altermagnet, since a translation takes one spin's atoms to the other's, which makes the two spins' bands the same at every k-point. None of the orders that were searched is one.", "The remaining notes are on the crystal's structure and ground state.", "The magnetic order is undecided, since the lowest states are too close to rank with confidence."]}}